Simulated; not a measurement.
{"formula": "C18H28CoN14O2S2", "space_group": "P-1", "property": "orbital make-up of the electronic states", "method": {"name": "r²SCAN+rVV10, with Löwdin's projections of the states", "program": "our DFT code", "known_error": "In our tests on 61 crystals, our DFT code and VASP agreed within 0.05 eV on a centre and 1 point on a share nine times in ten, but another choice of orbitals often changes a share by 10 to 60% of itself, and typically moves a centre by 0.1 eV, or by 0.3 for an early metal's d and 0.7 for a metal's p."}, "notes": ["Our DFT code projects the states on free atoms' orbitals, made orthogonal by Löwdin's method, and our own script averages over energy, so counts and shares are approximate.", "A shell's centre is the mean energy of the middle 80% of its filled states, over all its element's atoms, and its marks are the means around their 10% and 90% points. Its count includes its share of the bonds, so a formally empty shell has one too.", "Energies are from the valence-band top, and states are counted down to −12 eV. A shell may have gaps between its marks, so its centre is a mean and needn't be a level. Weight in a distant band can pull a mark far out, and the centre too.", "The shares of the highest filled and the lowest empty state are means over any states that are degenerate with them. Those within 0.3 eV can differ, since a flatter band nearby can outweigh that state.", "The rest of the states lies in shells that aren't named, such as most elements' outer s, or in no orbital, as between the atoms. Most metals' empty p shells aren't projected on, so their neighbours' counts and shares take in part of that weight.", "The remaining notes are on the crystal's structure and ground state.", "Without a U, the gap in r²SCAN+rVV10 of a compound with moments on an open d shell can be several times too narrow.", "r²SCAN+rVV10 can choose the wrong magnetic order, or give one to a crystal that really has none."], "caution": "Some of these results are doubtful; see the notes after them.", "structure": {"cell": {"a": 7.501, "b": 8.992, "c": 10.291, "alpha": 114.85, "beta": 91.24, "gamma": 94.48}, "sites": [["Co", "1a", 0, 0, 0], ["C", "2i", 0.0739, 0.8276, 0.675], ["C", "2i", 0.1488, 0.0835, 0.7565], ["C", "2i", 0.1541, 0.685, -0.0035], ["C", "2i", 0.2679, 0.0893, 0.5325], ["C", "2i", 0.3185, 0.2639, 0.1553], ["C", "2i", 0.3913, 0.0387, 0.1478], ["C", "2i", 0.4082, 0.509, 0.5309], ["C", "2i", 0.4157, 0.5547, 0.6912], ["C", "2i", 0.4706, 0.0866, 0.5354], ["O", "2i", -0.0114, 0.4251, 0.6921], ["N", "2i", 0.0641, 0.7696, 0.9676], ["N", "2i", 0.0786, 0.9695, 0.7954], ["N", "2i", 0.1358, 0.8484, 0.564], ["N", "2i", 0.183, 0.0124, 0.6178], ["N", "2i", 0.2607, 0.1052, 0.1023], ["N", "2i", 0.4758, 0.2901, 0.2283], ["N", "2i", 0.4756, 0.853, 0.7746], ["H", "2i", 0.0627, 0.5643, 0.2193], ["H", "2i", 0.0261, 0.7084, 0.67], ["H", "2i", 0.0752, 0.6736, 0.3823], ["H", "2i", 0.1736, 0.2142, 0.8234], ["H", "2i", 0.2086, 0.0236, 0.423], ["H", "2i", 0.2296, 0.215, 0.5762], ["H", "2i", 0.2498, 0.3588, 0.1433], ["H", "2i", 0.2818, 0.5645, 0.7312], ["H", "2i", 0.3221, 0.3932, 0.4781], ["H", "2i", 0.3406, 0.601, 0.5101], ["H", "2i", 0.3893, 0.9093, 0.1227], ["H", "2i", 0.4738, 0.8509, 0.3532], ["H", "2i", 0.4773, 0.8414, 0.5209], ["H", "2i", 0.4779, 0.463, 0.7161], ["S", "2i", 0.2859, 0.5729, 0.0358]], "relaxed_in": "r²SCAN+rVV10", "starting_structure": "a measured one from the Crystallography Open Database"}, "values": {"filled_shells": {"Co 3d": {"electrons_per_atom": 7.2, "centre_eV": -1.91, "lower_mark_eV": -5.3, "upper_mark_eV": -0.1}, "C 2p": {"electrons_per_atom": 2.6, "centre_eV": -6.19, "lower_mark_eV": -9.9, "upper_mark_eV": -3.0}, "O 2p": {"electrons_per_atom": 5.0, "centre_eV": -4.74, "lower_mark_eV": -8.5, "upper_mark_eV": -2.6}, "N 2p": {"electrons_per_atom": 3.1, "centre_eV": -5.17, "lower_mark_eV": -9.5, "upper_mark_eV": -2.3}, "H 1s": {"electrons_per_atom": 0.6, "centre_eV": -6.85, "lower_mark_eV": -10.4, "upper_mark_eV": -4.2}, "S 3p": {"electrons_per_atom": 4.4, "centre_eV": -2.58, "lower_mark_eV": -6.5, "upper_mark_eV": -1.0}}, "shares_within_0.3_eV_of_the_valence_band_top_percent": {"Co 3d": 82, "S 3p": 8, "N 2p": 4, "C 2p": 4, "the rest": 1}, "shares_within_0.3_eV_of_the_conduction_band_bottom_percent": {"Co 3d": 84, "C 2p": 9, "S 3p": 3, "N 2p": 2, "the rest": 2}, "shares_of_the_highest_filled_state_percent": {"Co 3d": 77, "S 3p": 12, "N 2p": 6, "C 2p": 4, "the rest": 1}, "shares_of_the_lowest_empty_state_percent": {"Co 3d": 84, "C 2p": 10, "N 2p": 2, "S 3p": 2, "the rest": 2}, "other_spins_edge_below_the_valence_band_top_eV": 0.46, "other_spins_edge_above_the_conduction_band_bottom_eV": 1.54, "top_and_bottom_have_opposite_spins": false}, "ground_state": {"method": "r²SCAN+rVV10", "program": "our DFT code", "energy_above_hull_meV_per_atom": 196, "magnetic_order": "ferromagnetic", "kind_of_order_is_decided_in_this_method": false}, "notes_on_the_results": {"notes": ["What a shell has below the lowest energy that is counted, as in the 2s bands of N, O and F, is left out, so its count can be short. That limit may run through a band here, so the marks and centres of H 1s may depend on it.", "The remaining notes are on the crystal's structure and ground state.", "Its volume ends 6% smaller than in the measured structure from which it began. The calculation leaves out thermal and zero-point expansion.", "The magnetic order is undecided, since the lowest states are too close to rank with confidence. The spins lie 7.5 Å or more apart and hardly couple, so they would be paramagnetic at all but the lowest temperatures."]}, "run_times": {"this_property": ["Our DFT code, r²SCAN+rVV10 single point with density of states (65 atoms, 36 k-points, 336-point k-mesh for the density of states, spin-polarised): 5.0 min on 16 vCPUs (AMD EPYC)."]}}